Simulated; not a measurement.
{"formula": "CaMgSiO4", "space_group": "Pnma", "property": "the elastic constants, and the bulk, shear and Young's moduli", "method": {"name": "small strains, starting from the crystal as relaxed in rVV10", "program": "VASP 6.6.1", "run_in": "rVV10", "as_run": ["VASP strained the relaxed crystal, in rVV10."], "in_general": "The cell is strained slightly along each independent direction, its atoms are relaxed, and the elastic constants are read from the stresses, in the ground state's own method and magnetic order. The moduli are Hill's means for a dense polycrystal at 0 K. They say how a perfect crystal gives at first, and nothing of when it yields or breaks. Our DFT code, VASP or ABINIT gives the forces and stresses, and our own scripts fit the constants to them. Outside our DFT code they also relax the atoms, and they correct VASP's stress for its cutoff."}, "notes": ["VASP strained the relaxed crystal, in rVV10."], "values": {"bulk_modulus_in_GPa": 105, "shear_modulus_in_GPa": 55, "Young's_modulus_in_GPa": 142}, "structure": {"cell": {"a": 11.146, "b": 6.413, "c": 4.867}, "sites": [["Ca", "4c", 0.2231, 0.25, 0.4779], ["Mg", "4a", 0, 0, 0], ["Si", "4c", 0.4183, 0.25, 0.9122], ["O", "4c", 0.0519, 0.25, 0.7476], ["O", "4c", 0.4223, 0.25, 0.2481], ["O", "8d", 0.148, 0.5439, 0.2721]], "relaxed_in": "rVV10", "starting_structure": "a measured one from the Crystallography Open Database"}, "notes_on_the_results": {"notes": ["Elastic constants in GPa (atoms relaxed under strains of about 1%, x along a and y in the plane of a and b): C₁₁ = 147, C₁₂ = 76.2, C₁₃ = 59.5, C₂₂ = 180, C₂₃ = 70.1, C₃₃ = 219, C₄₄ = 59.0, C₅₅ = 60.0, C₆₆ = 49.0.", "A polycrystal, by Hill's mean: bulk modulus 105 GPa, shear modulus 55.5 GPa, Young's modulus 142 GPa, Poisson's ratio 0.28."]}, "run_times": {"this_calculation": ["The learned potential PET-OMat, finite-difference Hessian to precondition DFT's relaxation, 7 runs (28 atoms): 9 to 10 s each on 4 vCPUs (Intel Xeon), summing to 68 s.", "VASP, rVV10 relaxation in a fixed cell for the elastic constants, 7 runs (28 atoms, 60 k-points): from 2.8 min (2 steps) to 9.0 min (3 steps) on 32 vCPUs, summing to 44 min.", "Together these used 24 vCPU-hours."]}}